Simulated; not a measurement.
{"formula": "ScAu2Sb", "space_group": "P4/mmm", "property": "Bader charges", "method": {"name": "r²SCAN, with Bader's analysis of the density", "program": "our DFT code", "known_error": "In our tests on over 100 crystals, our DFT code's and VASP's mean charges of an element differed by 0.01 e in the median, and by about 0.3 e at most, in perchlorates, where our DFT code's match a calculation with all the electrons."}, "notes": ["A Bader charge is not an oxidation state: in a salt it's usually smaller, and in an alloy it also counts how the atoms share the space.", "Our own script averages the atoms' charges, and gives any maximum of the density on a bond between two like atoms of a non-metal or metalloid to those atoms.", "Electrons between the atoms, as in an electride, count as an atom's unless the density has a maximum there.", "The values leave out spin–orbit coupling."], "values": {"mean_charges_e": {"Sc": 1.59, "Au": -0.62, "Sb": -0.36}, "mean_basin_volumes_Å3": {"Sc": 11.2, "Au": 22.1, "Sb": 24.2}}, "structure": {"cell": {"a": 4.142, "c": 4.634}, "sites": [["Sc", "1a", 0, 0, 0], ["Au", "2e", 0, 0.5, 0.5], ["Sb", "1c", 0.5, 0.5, 0]], "relaxed_in": "r²SCAN", "starting_structure": "a calculated one from the Alexandria database"}, "ground_state": {"method": "r²SCAN", "program": "our DFT code", "energy_above_hull_meV_per_atom": 129, "magnetic_order": "none"}, "run_times": {"this_property": ["Our DFT code, r²SCAN single point with Bader charges (4 atoms, 2,592 k-points): 25 s on 4 vCPUs (AMD EPYC)."]}}